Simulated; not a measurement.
{"property": "core-level binding energies and their shifts (XPS)", "surface": "bare Pd(111)", "species": "ClF3 (chlorine trifluoride), after a reaction on the surface. It is split into Cl (bonded to the surface's Pd) and 3 × F (bonded to the surface's Pd). Within the adsorbate 3 Cl–F bonds opened.", "structure_from": "r²SCAN+rVV10 in our DFT code relaxed it, after a search with a learned potential. That search was for the whole adsorbate and met this product on the way, so other products may lie lower, and the barrier to it wasn't calculated. In that functional it lies at -6.92 eV from the clean slab and the free adsorbate.", "series": ["Core levels of the products of the adsorption of fluorinating gases on bare Pd(111), changing the gas", "Core levels of the products of the adsorption of the compounds MF3 on bare Pd(111), changing the central atom M", "Core levels of the products of the adsorption of ClF3 on the close-packed faces of bare metals, changing the metal"], "slab": "The slab was cut from the bulk crystal, with 4 atomic layers. The lowest 2 are held at the bulk's places. Here its cell has 64 Pd, Cl and 3 F in all, on 1.05 nm², which makes 0.95 of the added species per nm².", "definition": "A binding energy is the energy that takes one electron out of that atom's core shell, with the other electrons relaxed and the nuclei held, as in the main line of an X-ray photoelectron spectrum (XPS). It counts from the Fermi level. For a shift from a gas, the clean face's work function is added. A shift is this line less the other, so that a positive one is a higher binding energy. Its initial-state part is the change in the depth of the shell's Kohn–Sham level without a hole, and its final-state part is the rest, which is negative where the hole is better screened. Satellites, multiplets and vibrations are left out.", "method": "Plane-wave PAW DFT in VASP 6.6.1, in r²SCAN, RPBE and PBEsol, all on that one structure, with a cutoff of 450 eV, real-space projectors, Gaussian smearing of 0.15 eV, a shifted 3×3 mesh, and the Coulomb kernel cut off across the vacuum. The PAW files are Pd, Cl_GW and F. Each energy is the difference of two self-consistent total energies, with and without the hole (ΔSCF). The hole is spherical and has no spin, and the rest of the core is frozen. The runs have no spin. The electron goes to the Fermi level. Our own classical correction, for a charge and its mirror image with the calculated dipole, takes out the repulsion of the hole's periodic images. Charges are Bader's, from critic2, and count the hole's own. They're only a rough guide to a shift, since a hole makes its atom's basin swell, and the border between two atoms of one element moves easily. So a species' gain of Bader electrons overstates what the hole draws from the slab, most of all where its atom is bonded to the surface. A bond here is a distance within about 0.4 Å of the sum of two covalent radii.", "scale": "The calculation gives only differences, so each functional is made to match one measured line of each element, which no shift depends on: Cl 2p3/2 at 207.39 eV in HCl gas (as given by Beach, 1985); F 1s at 694.31 eV in HF gas (as given by Beach, 1985); Pd 3d5/2 at 335.08 eV from the Fermi level in palladium (as given by NIST Technical Note 1289).", "known_errors": "Our lab check was on faces of metals, clean and with atoms or small molecules. r²SCAN missed 19 measured shifts of the substrate's own top atoms by 0.07 eV on average, or 20% of their mean size (RPBE by 0.06 eV and PBEsol by 0.06 eV), and by 0.1 at most, and had the right sign in 15 of the 15 of 0.2 eV or more. It missed 34 binding energies by 0.20 eV on average, or 0.05% (RPBE by 0.26 eV and PBEsol by 0.27 eV), and by 0.7 at most. In a change of those from one species or surface to another it missed by 0.29 eV, or 23% of the changes' mean size. That met our own marks. It had no case like this one, with such a species on this sort of substrate, so these values' errors may be larger. On the molecules by which we chose the PAW files, r²SCAN's shifts differed on average from those of all-electron PySCF, whose whole core relaxes, by 0.09 eV for Cl (3%; 7 molecules; 0.03 eV in the final-state part alone), 0.03 eV for F (3%; 8 molecules; 0.01 eV in the final-state part alone) and 0.12 eV for Pd (in a shift of only 0.0; 2 molecules; 0.01 eV in the final-state part alone). In tests on Al, Cu or Ru, a line moved by 0.02 eV on average and 0.07 at most with the holes twice as far apart, at the same coverage (6 holes, in PBEsol); by 0.01 eV on average and 0.02 at most with a finer k-mesh (6 holes, in PBEsol); by 0.04 eV on average and 0.14 at most with a cutoff of 600 eV and exact projectors (6 holes, in r²SCAN). At the top of a tall species the holes' distance moved one by 0.11 eV. No thicker slab of a metal was tested. No shift of a surface species from a free molecule was checked against measurements, and such a one also has the error of the face's vacuum level. The lines are for this coverage, and include the field of the species in the other cells. In three PBEsol tests outside metals, a quarter of the coverage moved a line by 0.14 to 0.37 eV, or 14 to 27% of the species' change to the vacuum level. A line also depends on its structure: bonds 0.02 Å shorter moved one molecule's Hf 4f by 0.22 eV.", "substrate": {"about": "Its own lines are of a hole in a supercell of 64 atoms of the bulk crystal, at the slab's calculated lattice. The scales' crystals have lattices of their own, so even a pure metal's line can differ a little from the one that sets its scale.", "binding_energy_eV": {"Pd 3d5/2": {"r²SCAN": 335.09, "RPBE": 335.09, "PBEsol": 335.09}}, "clean_face's_work_function_eV": {"r²SCAN": 5.28, "RPBE": 5.08, "PBEsol": 5.4}, "work_function_with_the_species_in_r²SCAN_eV": 6.01}, "lines": [{"line": "Cl 2p3/2", "atom": "Cl1", "which_is": "Cl, bonded to 3 Pd of the surface", "atoms_like_it_with_itself": 1, "bond_lengths_ang": {"surface Pd": [2.4, 2.42, 2.43]}, "height_over_the_clean_face's_outermost_heavy_atom_ang": 1.8, "binding_energy_eV": {"r²SCAN": 197.99, "RPBE": 198.11, "PBEsol": 198.15}, "shifts": [{"from": "free ClF3's Cl bonded to 3 F", "eV": {"r²SCAN": -9.52, "RPBE": -9.31, "PBEsol": -9.03}, "initial-state_part_in_r²SCAN_eV": -5.18, "final-state_part_in_r²SCAN_eV": -4.34}], "in_r²SCAN": {"bader_charge_without_and_with_the_hole_e": [-0.35, 0.02], "species'_gain_of_bader_electrons_with_the_hole": 0.65, "correction_for_the_hole's_images_already_included_eV": -0.01}}, {"line": "F 1s", "atom": "F2", "which_is": "F, bonded to 3 Pd of the surface", "atoms_like_it_with_itself": 2, "bond_lengths_ang": {"surface Pd": [2.16, 2.19, 2.34]}, "height_over_the_clean_face's_outermost_heavy_atom_ang": 1.5, "binding_energy_eV": {"r²SCAN": 681.87, "RPBE": 681.94, "PBEsol": 682.05}, "shifts": [{"from": "free ClF3's F bonded to Cl (the mean of 3 such atoms, at 693.16 eV in r²SCAN, which lie from 692.35 to 694.77)", "eV": {"r²SCAN": -6.01, "RPBE": -5.98, "PBEsol": -5.73}, "initial-state_part_in_r²SCAN_eV": -2.22, "final-state_part_in_r²SCAN_eV": -3.79}], "in_r²SCAN": {"bader_charge_without_and_with_the_hole_e": [-0.62, -0.04], "species'_gain_of_bader_electrons_with_the_hole": 0.47, "range_of_the_like_atoms'_initial-state_shifts_from_this_one_eV": [0.0, 0.18], "correction_for_the_hole's_images_already_included_eV": -0.01}}, {"line": "F 1s", "atom": "F3", "which_is": "F, bonded to 2 Pd of the surface", "atoms_like_it_with_itself": 1, "bond_lengths_ang": {"surface Pd": [2.13, 2.14]}, "height_over_the_clean_face's_outermost_heavy_atom_ang": 1.5, "binding_energy_eV": {"r²SCAN": 681.87, "RPBE": 681.93, "PBEsol": 682.04}, "shifts": [{"from": "free ClF3's F bonded to Cl (the mean of 3 such atoms, at 693.16 eV in r²SCAN, which lie from 692.35 to 694.77)", "eV": {"r²SCAN": -6.02, "RPBE": -5.98, "PBEsol": -5.74}, "initial-state_part_in_r²SCAN_eV": -2.21, "final-state_part_in_r²SCAN_eV": -3.81}], "in_r²SCAN": {"bader_charge_without_and_with_the_hole_e": [-0.61, -0.04], "species'_gain_of_bader_electrons_with_the_hole": 0.47, "correction_for_the_hole's_images_already_included_eV": -0.01}}, {"line": "Pd 3d5/2", "atom": "Pd4", "which_is": "surface Pd bonded to 9 Pd, and to F of the species", "atoms_like_it_with_itself": 8, "bond_lengths_ang": {"Pd": "2.66 to 2.84", "species F": [2.2]}, "height_over_the_clean_face's_outermost_heavy_atom_ang": 0.0, "binding_energy_eV": {"r²SCAN": 334.83, "RPBE": 334.82, "PBEsol": 334.82}, "shifts": [{"from": "the substrate's own line", "eV": {"r²SCAN": -0.26, "RPBE": -0.27, "PBEsol": -0.27}, "initial-state_part_in_r²SCAN_eV": -0.18, "final-state_part_in_r²SCAN_eV": -0.08}], "in_r²SCAN": {"bader_charge_without_and_with_the_hole_e": [0.17, 0.3], "range_of_the_like_atoms'_initial-state_shifts_from_this_one_eV": [-0.27, 0.15], "correction_for_the_hole's_images_already_included_eV": 0.0}}, {"line": "Pd 3d5/2", "atom": "Pd5", "which_is": "surface Pd bonded to 9 Pd, and to Cl of the species", "atoms_like_it_with_itself": 3, "bond_lengths_ang": {"Pd": "2.69 to 2.82", "species Cl": [2.4]}, "height_over_the_clean_face's_outermost_heavy_atom_ang": 0.0, "binding_energy_eV": {"r²SCAN": 334.99, "RPBE": 334.99, "PBEsol": 334.99}, "shifts": [{"from": "the substrate's own line", "eV": {"r²SCAN": -0.09, "RPBE": -0.1, "PBEsol": -0.09}, "initial-state_part_in_r²SCAN_eV": -0.14, "final-state_part_in_r²SCAN_eV": 0.05}], "in_r²SCAN": {"bader_charge_without_and_with_the_hole_e": [0.11, 0.27], "range_of_the_like_atoms'_initial-state_shifts_from_this_one_eV": [-0.03, 0.03], "correction_for_the_hole's_images_already_included_eV": 0.0}}], "agreement_of_the_functionals": {"shifts_whose_sign_they_agree_on": 4, "shifts_whose_sign_they_disagree_on": 0, "other_shifts_within_0.1_eV_of_zero_in_one_or_more": 1, "their_mean_span": "0.21 eV, or 5% of the shifts' mean size"}, "clean_face's_top_atoms'_binding_energies_in_r²SCAN_eV": ["Pd bonded to 9 Pd, 0.0 Å deep: 334.83", "Pd bonded to 12 Pd, 2.2 Å deep: 335.02"], "structure": {"about": "In Å, with z along the outward normal. The atoms with lines are numbered, and the rest of the species and the slab's nearest atoms follow.", "cell_ang": [[11.004, 0.0, 0.0], [-5.502, 9.529, 0.0], [0.0, 0.0, 19.0]], "atoms": ["Cl1 0.00 0.00 0.00", "F2 4.14 2.54 -0.33", "F3 5.80 -0.18 -0.26", "Pd4 9.67 5.59 -1.80", "Pd5 -1.41 0.81 -1.77", "F 8.29 4.74 -0.30", "Pd 6.90 0.80 -1.80", "Pd 5.51 -1.65 -1.79", "Pd 5.53 3.22 -1.83", "Pd 8.26 3.15 -1.79", "Pd 2.69 3.24 -1.81", "Pd 6.83 5.60 -1.80", "Pd 4.08 0.76 -1.84", "Pd -0.03 -1.64 -1.78", "Pd 1.41 0.83 -1.80", "Pd 10.96 6.37 -4.00", "Pd -2.78 1.60 -3.96", "Pd 12.38 5.56 -1.78", "Pd 10.98 3.20 -1.82", "Pd 8.24 7.92 -1.83", "Pd -0.04 1.60 -4.06", "Pd 9.59 3.98 -4.07", "Pd -2.76 -1.61 -1.82", "Pd -1.41 -0.78 -4.06", "Pd 8.22 6.36 -4.07", "Pd 15.09 5.56 -1.82"]}, "run_times": ["the ground state of a slab in VASP, in PBEsol and then RPBE and then r²SCAN (68 atoms): 1,523 s on 16 vCPUs (Intel Xeon).", "a core hole of a slab in VASP, in PBEsol and then RPBE and then r²SCAN, 5 runs (68 atoms): 1,376 to 1,803 s each on 16 vCPUs (AMD EPYC, Intel Xeon)."]}